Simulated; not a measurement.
{"formula": "Ba3MgIr2O9", "space_group": "P-3m1", "property": "plasma frequency and Fermi velocity", "method": {"name": "r²SCAN", "program": "The DFT code and BoltzTraP2 26.3.1", "known_error": "In our tests on 28 metals, its plasma frequencies missed the measured ones by 13% in the median and were mostly too high, most of all in the magnets Fe and FeSn, at 1.7 and 2.6 times the measured."}, "notes": ["BoltzTraP2 interpolated the bands from 449 irreducible k-points. The sums over the Fermi surface are at 300 K, without spin–orbit coupling. The plasma frequency is Drude's, unscreened. All electrons are taken to have one mean free path λ, which isn't calculated. Correlations that make electrons heavier are left out.", "These are the figures of the magnetic order that is given, and can change much with that order.", "The remaining notes are on the crystal's structure and ground state.", "Without a U, r²SCAN can turn an insulating oxide or halide with moments into a metal.", "The magnetic orders were compared without spin–orbit coupling, which is strong on Ir, and can change which is lowest.", "r²SCAN can give a metal moments that are too large, or that the real one lacks, and can choose the wrong order."], "caution": "Some of these results are doubtful; see the notes after them.", "values": {"plasma_frequency_eV": 1.79, "rms_fermi_velocity_1e5_m_per_s": 3.07, "resistivity_times_mean_free_path_1e-16_ohm_m2": 47.4, "lowest_plasma_frequency_eV": 0.12, "highest_plasma_frequency_eV": 2.19, "resistivity_times_mean_free_path_along_best_axis_1e-16_ohm_m2": 31.7, "resistivity_times_mean_free_path_along_worst_axis_1e-16_ohm_m2": null}, "structure": {"cell": {"a": 5.705, "c": 6.996}, "sites": [["Ba", "1a", 0, 0, 0], ["Ba", "2d", "1/3", "2/3", 0.3388], ["Mg", "1b", 0, 0, 0.5], ["Ir", "2d", "1/3", "2/3", 0.833], ["O", "3e", 0.5, 0, 0], ["O", "6i", 0.1726, 0.8274, 0.6748]], "relaxed_in": "r²SCAN", "starting_structure": "a calculated one from the Alexandria database"}, "ground_state": {"method": "r²SCAN", "program": "dft", "energy_above_hull_meV_per_atom": 9, "magnetic_order": "antiferromagnetic"}, "notes_on_the_results": {"notes": ["The plasma frequency is 2.19 eV in the ab plane and 0.12 along c, with a root mean square of 1.79. On their own k-mesh, these sums have 0.17 states per eV and atom at the Fermi level.", "The resistivity times λ is 31.7 × 10⁻¹⁶ Ω m² in the ab plane and 8200 along c, with a harmonic mean of 47.4. A product of over 999 isn't given as a value, since it is only rough, and the k-mesh's noise can make it far too low.", "A plasma frequency under 0.2 eV may be mostly the k-mesh's noise.", "The remaining notes are on the crystal's structure and ground state.", "The Ir ions lie on a symmetry axis and, by a rough count from the net moment, may have their d level partly filled, and no run started from a Jahn–Teller distortion that alternates from ion to ion. So r²SCAN could have missed a gap that needs such a distortion, or an order of the orbitals or charges.", "Spin–orbit coupling takes the ground state's density of states at the Fermi level from 0.17 to 0.23 per eV per atom.", "By the formula's charges, its Ir has four 5d electrons, and in an octahedron spin–orbit coupling usually leaves such an ion with no moment (J = 0). So the real crystal may well have no moments on Ir, and no order of them. In our tests K₂OsBr₆ and Ba₂YIrO₆ kept their moments even with the coupling, though both are really non-magnetic (Warzanowski et al., doi:10.1103/PhysRevB.108.125120, 2023; and Hammerath et al., arXiv:1707.06027, 2017)."]}, "run_times": {"this_property": ["r²SCAN single point with band energies, 7 runs (30 atoms, 288 k-points, spin-polarised): from 32 s (bands at 31 k-points) to 2.3 min (bands at 320 k-points) on 16 vCPUs (AMD EPYC), summing to 11 min.", "BoltzTraP2, band interpolation and Boltzmann transport, 4 runs (30 atoms, 16 bands): from 3 s (31 irreducible k-points) to 5 s (449 irreducible k-points) on 4 vCPUs (Intel Xeon), summing to 14 s.", "Together these used 2.9 vCPU-hours."]}}